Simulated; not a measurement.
{"formula": "Ba5Tm8Zn4O21", "space_group": "I4/m", "property": "elastic stiffness", "method": {"name": "r²SCAN, from the stresses under strains of about 1% with the atoms relaxed, at 0 K", "program": "our DFT code", "known_error": "In our tests of r²SCAN on semiconductors and insulators without moments, the bulk modulus was typically 6% from the measured one (167 crystals), and the shear modulus 4%, mostly too high (57)."}, "notes": ["The constants are the independent ones, in Voigt's notation, with x along a and y in the plane of a and b.", "The first three moduli are a polycrystal's, as Hill's means of Reuss's and Voigt's bounds, and they give the sound speeds and the Debye temperature. The hydrostatic bulk modulus is a single crystal's, in the limit of zero pressure. The minimum conductivity is Cahill's estimate of what vibrations alone would carry in the same solid fully disordered, at high temperature, and isn't the crystal's.", "An elastically stable crystal can still have unstable vibrations.", "With 4f held in the core, any softening from those electrons' order or their response to a strain is left out. In our tests on 19 such crystals of trivalent lanthanides, eight of them elements, the bulk modulus was typically 4% from the measured one.", "The remaining notes are on the crystal's structure and ground state.", "Tm is calculated as trivalent, with its 4f electrons held in the core, so their moment and levels are left out. Its PAW file is pslibrary's, regenerated with an added f projector that was set by agreement with VASP.", "Tm's empty 4f level may really lie below the conduction band, and narrow the gap.", "The gap in r²SCAN is usually too narrow, unless a real 4f level lies inside it."], "structure": {"cell": {"a": 13.587, "c": 5.64}, "sites": [["Ba", "2a", 0, 0, 0], ["Ba", "8h", 0.1402, 0.4637, 0], ["Tm", "8h", 0.1683, 0.7524, 0], ["Tm", "8h", 0.3579, 0.5881, 0], ["Zn", "8h", 0.0404, 0.2492, 0], ["O", "2b", 0, 0, 0.5], ["O", "8h", 0.0395, 0.6301, 0], ["O", "16i", 0.0486, 0.8228, 0.2508], ["O", "16i", 0.1484, 0.2569, 0.2489]], "relaxed_in": "r²SCAN", "starting_structure": "a measured one from the Crystallography Open Database"}, "values": {"bulk_modulus_GPa": 139, "shear_modulus_GPa": 66.4, "young_modulus_GPa": 172, "poisson_ratio": 0.29, "elastically_stable": true, "elastic_constants_GPa": {"C11": 249, "C12": 82.6, "C13": 70.1, "C33": 310, "C44": 45.9, "C66": 65.2, "C16": 7.6}, "density_g_per_cm3": 8.41, "hydrostatic_bulk_modulus_GPa": 138, "bulk_modulus_bounds_GPa": [138, 139], "shear_modulus_bounds_GPa": [62.3, 70.4], "universal_anisotropy_index": 0.65, "bulk_over_shear_modulus": 2.09, "young_moduli_along_x_y_z_GPa": [212, 212, 281], "linear_compressibilities_along_x_y_z_per_TPa": [2.59, 2.59, 2.05], "longitudinal_sound_speed_km_per_s": 5.2, "transverse_sound_speed_km_per_s": 2.81, "mean_sound_speed_km_per_s": 3.14, "debye_temperature_K": 390, "minimum_lattice_thermal_conductivity_W_per_m_K": 1.1}, "ground_state": {"method": "r²SCAN", "program": "our DFT code", "energy_above_hull_meV_per_atom": 0, "magnetic_order_without_4f_moments": "none"}, "run_times": {"this_property": ["Our DFT code, r²SCAN relaxation in a fixed cell for the elastic constants, 5 runs (38 atoms, 45 k-points): from 12 s (1 step) to 53 s (5 steps) on 16 vCPUs (AMD EPYC), summing to 3.5 min."]}}